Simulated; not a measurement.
{"formula": "Fe2TiO4", "space_group": "C2/c", "property": "relaxed structure and formation energy", "method": {"name": "r²SCAN+U (U = 2.5 eV on Fe and 1.4 eV on Ti)", "program": "dft", "known_error": "On oxides and halides with a U in our tests, it missed measured formation enthalpies by 0.03 eV per atom and volumes by 1% on average. Its competing phases and elements may have used any of our builds. Put on one zero, their energies agreed within 0.13 meV per atom in nine of ten, but about one magnetic run in fifty ended in another state."}, "notes": ["A learned potential took the relaxation's first steps, and DFT finished it. No distortion of lower symmetry was looked for, except any that an order of spins or orbitals brings, so the crystal may be unstable against one.", "The hull is built from a list of measured and predicted phases of these elements, in the same method. Most of those were relaxed by a learned potential and then loosely by DFT, which in a few left the potential's cell as it was.", "The energies of the metals with a U, and of O₂, F₂ and Cl₂, each have a shift that is fitted to measured formation enthalpies.", "A label such as Fe1 counts that element's sites, in the structure's order.", "The formation energy is relative to Fe's fitted energy, Ti's fitted energy and O₂'s fitted energy.", "The relaxed crystal is itself among the listed phases, one from the Materials Project.", "In our tests on oxides, the gap in r²SCAN with a U missed measured ones by 0.5 eV on average, and was about as often too wide as too narrow.", "r²SCAN+U can choose the wrong magnetic order, or give one to a crystal that really has none."], "caution": "Some of these results are doubtful; see the notes after them.", "structure": {"cell": {"a": 10.361, "b": 6.146, "c": 10.282, "beta": 106.91}, "sites": [["Fe", "4a", 0, 0, 0], ["Fe", "4c", 0.25, 0.25, 0], ["Fe", "8f", 0.1842, 0.2514, 0.3078], ["Ti", "4b", 0, 0.5, 0], ["Ti", "4e", 0, 0.7635, 0.25], ["O", "8f", 0.1083, 0.2592, 0.1032], ["O", "8f", 0.1094, 0.4828, 0.8736], ["O", "8f", 0.1114, 0.2752, 0.6215], ["O", "8f", 0.1178, 0.0326, 0.8598]], "relaxed_in": "r²SCAN+U (U = 2.5 eV on Fe and 1.4 eV on Ti)", "before_relaxation": {"source": "a calculated one from the Materials Project", "space_group": "C2/c", "cell": {"a": 10.307, "b": 6.096, "c": 10.196, "beta": 107.88}, "sites": [["Fe", "4a", 0, 0, 0], ["Fe", "4c", 0.25, 0.25, 0], ["Fe", "8f", 0.1862, 0.2532, 0.3125], ["Ti", "4b", 0, 0.5, 0], ["Ti", "4e", 0, 0.7639, 0.25], ["O", "8f", 0.1112, 0.2589, 0.1081], ["O", "8f", 0.1124, 0.4829, 0.8737], ["O", "8f", 0.1128, 0.2692, 0.6214], ["O", "8f", 0.1217, 0.0257, 0.8655]]}}, "values": {"formation_energy_eV_per_atom": -2.255, "energy_above_hull_meV_per_atom": 9, "band_gap_eV": 1.3, "gap_is_direct": false, "least_direct_gap_eV": 1.43, "density_g_per_cm3": 4.74, "volume_Å3_per_atom": 11.19, "magnetic_order": "ferrimagnetic", "kind_of_order_is_decided_in_this_method": true, "net_moment_μB_per_formula_unit": 0.0, "dimensions_of_bonding": 3, "is_polar": false, "nearest_neighbours_Å": {"Ti–O": 1.88, "Fe–O": 2.0}, "neighbours": {"Fe1 and Fe2": "6 O at 2.05 to 2.22 Å [FeO₆ octahedron, angles 79 to 101°]", "Fe3": "4 O at 2.00 to 2.04 Å [FeO₄ tetrahedron, angles 104 to 115°]", "Ti1 and Ti2": "6 O at 1.88 to 2.09 Å [TiO₆ octahedron, uneven bonds, angles 80 to 96°]", "O1 and O4": "1 Ti at 1.88 to 1.97 Å and 3 Fe at 2.00 to 2.15 Å", "O2 and O3": "2 Ti at 1.96 to 2.09 Å and 2 Fe at 2.01 to 2.22 Å"}, "shortest_distances_of_other_pairs_Å": {"Fe–Ti": 2.95, "Fe–Fe": 3.01, "Ti–Ti": 3.04}, "lowest_mixture_of_other_formulas": [{"formula": "FeTiO3", "space_group": "P-1", "share_of_atoms": 0.714, "formation_energy_eV_per_atom": -2.592, "structure_is_from": "the Materials Project"}, {"formula": "Fe3O4", "space_group": "Imma", "share_of_atoms": 0.25, "formation_energy_eV_per_atom": -1.65, "structure_is_from": "the Materials Project"}, {"formula": "Fe", "share_of_atoms": 0.036}], "energy_above_that_mixture_meV_per_atom": 9}, "measured": ["Measured on Fe2TiO4 (Fd-3m): band gap 2.12 eV.", "Measured on Fe2TiO4 (ulvöspinel, Fd-3m): density 4.78 g/cm³ (specific gravity of mineral).", "Measured on Fe2TiO4 (ulvöspinel, Fd-3m): density 4.8 g/cm³.", "Measured on Fe2TiO4 (ulvöspinel, Fd-3m): density 4.78 g/cm³.", "Measured on Fe2TiO4 (alloy, Fd-3m): formation enthalpy -1491 kJ/mol (298.15 K, assessed from experimental phase-equilibrium data).", "Measured on Fe2TiO4 (ulvöspinel, Fd-3m): formation enthalpy -1493.8 kJ/mol (298.15 K).", "Measured on Fe2TiO4 (spinel, Fd-3m): saturation moment per atom 0.0514 μB.", "Measured on Fe2TiO4 (ulvöspinel, Fd-3m): saturation moment per atom 0.029 μB (in a saturating field, approximate; weak net moment of a nominal antiferromagnet).", "Measured on TiFe2O4 (Fd-3m): volume 11.14 Å³/atom (diffraction)."], "notes_on_the_results": {"notes": ["Through their 6 O, Fe1 and Fe2 each share edges with 2 Fe and 4 Ti, and corners with 6 Fe (Fe–O–Fe 114 to 121°). Through its 4 O, Fe3 shares corners with 6 Fe (Fe–O–Fe 114 to 121°) and 6 Ti. Through its 6 O, each Ti shares edges with 4 Fe and 2 Ti, and corners with 6 Fe.", "Another structure of this formula, one built by analogy with a form of Mn₂TiO₄, in space group P4_3, lies 4 meV per atom below the crystal, which counts as a tie, and has nearly the same volume.", "Another structure of this formula, in space group C2/m, lies 2 meV per atom above the crystal, which counts as a tie, and has nearly the same volume.", "The lowest calculated mixture of competing phases rests on the fitted energy of Fe, with which that metal's compounds are usually off by 0.1 eV for each of its atoms, and seldom by over 0.3. Alloys and other metal-rich compounds of Fe are left out in r²SCAN+U, and one of them might lower the mixture.", "Occupations of the d shells' natural orbitals, out of 1 for each spin, with U = 2.5 eV on Fe and 1.4 eV on Ti: Fe1, majority 1.00 × 2, 0.99 × 2, 0.98 and minority 0.94, 0.15, 0.09, 0.05, 0.04; Fe2, majority 1.00 × 2, 0.99 × 2, 0.98 and minority 0.96, 0.15, 0.09, 0.04 × 2; Fe3, majority 1.00, 0.99 × 4 and minority 0.98, 0.10, 0.09, 0.06, 0.05; Ti1, majority 0.31, 0.30, 0.17, 0.16 × 2 and minority 0.30, 0.29, 0.18, 0.16, 0.14. Other sites are left out.", "The electrons with a U may settle in several states, and this is the lowest that a search found in this cell.", "The band gap is indirect, from the zone-boundary point k = (0.5, 0.5, −0.5) to Γ. Both edges of the gap belong to the spin of the negative moments. The least direct gap within one spin lies at Γ. Here k is in the reciprocal axes of the conventional cell."]}, "run_times": {"relaxation_and_ground_state": ["The learned potential PET-OMat, first guess at the structure, which DFT may not use (28 atoms): 9 s on 4 vCPUs (Intel Xeon).", "r²SCAN+U single point, 58 runs (spin-polarised): from 17 s (28 atoms, 36 k-points, light settings) to 58 s (28 atoms, 120 k-points) on 16 vCPUs (AMD EPYC), summing to 28 min.", "r²SCAN+U single point, 3 runs (28 atoms, light settings): from 21 s (36 k-points) to 34 s (18 k-points, spin-polarised) on 4 vCPUs (AMD EPYC), summing to 85 s.", "r²SCAN+U search for the lowest filling of the orbitals, 2 runs (28 atoms, 15 k-points, spin-polarised, light settings): 75 s to 13 min each on 4 vCPUs (AMD EPYC).", "r²SCAN+U relaxation, 3 runs (spin-polarised): from 38 s (28 atoms, 32 k-points, 8 steps) to 1.9 min (56 atoms, 18 k-points, 6 steps) on 16 vCPUs (AMD EPYC), summing to 3.2 min.", "r²SCAN+U single point with band energies, 2 runs (28 atoms, 120 k-points, spin-polarised): 40 s (bands at 21 k-points) and 53 s (bands at 88 k-points) on 16 vCPUs (AMD EPYC).", "Together these used 10 vCPU-hours."]}}